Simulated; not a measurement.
{"formula": "Pd2Ga", "space_group": "Pnma", "property": "relaxed structure and ground state", "method": {"name": "BEEF-vdW", "program": "VASP 6.6.1", "in_general": "The crystal is relaxed with density functional theory in VASP, a plane-wave PAW code, using BEEF-vdW, a nonlocal van der Waals functional that was trained on molecules, solids and surfaces, with spin. DFT starts from a learned potential's guess (PET-MAD or PET-OMat) where that lies near the starting structure, and from the starting structure too where the guess goes far. A few collinear magnetic orders are tried wherever a moment survives, and the relaxation keeps the starting symmetry unless such an order lowers it. All this is at 0 K, for perfectly ordered crystals, without zero-point energy, spin–orbit coupling or a Hubbard U. VASP gives the energies, forces and stresses, and our own optimiser moves the atoms and the cell, with the stress corrected for the finite cutoff."}, "values": {"volume_Å3_per_atom": 15.44, "density_g_per_cm3": 10.13, "formation_energy_eV_per_atom": -0.604, "band_gap_eV": 0.0, "magnetic_order": "none"}, "structure": {"cell": {"a": 5.648, "b": 4.13, "c": 7.943}, "sites": [["Pd", "4c", 0.0419, 0.25, 0.2074], ["Pd", "4c", 0.1638, 0.25, 0.5657], ["Ga", "4c", 0.2061, 0.25, 0.8911]], "relaxed_in": "BEEF-vdW", "starting_structure": "a measured one from the Crystallography Open Database", "before_relaxation": {"space_group": "Pnma", "cell": {"a": 5.483, "b": 4.056, "c": 7.786}, "sites": [["Pd", "4c", 0.0429, 0.25, 0.2106], ["Pd", "4c", 0.1651, 0.25, 0.5666], ["Ga", "4c", 0.2016, 0.25, 0.8932]]}}, "measured": ["Measured at 295 K: a = 5.483 Å, b = 4.056 Å and c = 7.786 Å (Kovnir et al., Zeitschrift für Kristallographie - New Crystal Structures 223, 7, 2008; COD 8102983). The relaxed volume is 7.0% larger. In the measured cell, the relaxed fractional coordinates put every atom within 0.03 Å of its measured place."], "notes_on_the_results": {"notes": ["Relaxed Pd₂Ga: space group Pnma, 12 atoms in the primitive cell, 15.44 Å³ per atom, 10.13 g/cm³", "Neighbours: Pd1 has 5 Ga (2 at 2.61, 1 at 2.68 and 2 at 2.90 Å) and 8 Pd at 2.88 to 3.04 Å. Pd2 has 5 Ga (4 at 2.59 to 2.61 and 1 at 3.08 Å) and 8 Pd at 2.88 to 3.04 Å. Ga has 10 Pd at 2.59 to 3.08 Å. The shortest Ga–Ga distance is 3.56 Å.", "Formation energy: −0.604 eV per atom, from fcc Pd (space group Fm-3m, ferromagnetic in BEEF-vdW, unlike the real metal) and α-Ga (space group Cmce).", "Magnetism: no moments. No lower state came from starting with parallel spins.", "Band gap (BEEF-vdW): none, so it is a metal. The density of states at the Fermi level, averaged over about 0.1 eV, is 0.43 per eV per atom."]}, "run_times": {"this_calculation": ["VASP, BEEF-vdW single point, 4 runs (12 atoms): from 82 s (120 k-points, light settings) to 3.1 min (120 k-points, spin-polarised, light settings) on 16 vCPUs, summing to 9.5 min.", "The learned potential PET-OMat, finite-difference Hessian to precondition DFT's relaxation, 2 runs (12 atoms): 7 to 8 s each on 4 vCPUs.", "VASP, BEEF-vdW relaxation, 2 runs (12 atoms): 8.0 min (108 k-points, 4 steps) and 12 min (240 k-points, 3 steps) on 16 vCPUs (AMD EPYC).", "VASP, BEEF-vdW single point with band energies (12 atoms, 240 k-points, bands at 138 k-points): 8.3 min on 16 vCPUs (AMD EPYC).", "Together these used 10 vCPU-hours."]}}